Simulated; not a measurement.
{"formula": "Li2FeIn(P2O7)2", "space_group": "P1", "property": "effective masses", "method": {"name": "r²SCAN+U without spin–orbit coupling or phonons, as the bare bands' conductivity masses, averaged over each edge's carriers at 300 K", "program": "The DFT code and BoltzTraP2 26.3.1"}, "notes": ["A carrier's mass is the harmonic mean over directions.", "The distance to the next band is the least at one k-point, among the states within 0.1 eV of the edge.", "Spin–orbit coupling on its heavy atoms can change the masses markedly.", "The moments are held in their order, which a real crystal may have lost at 300 K. Another order, even of nearly the same energy, can halve or double a heavy mass.", "Values are capped at 50 mₑ. A heavier mass is only rough, and the interpolation's noise can make it far too light.", "These masses can depend strongly on the U, and with the same U two codes differed by a quarter in one of our tests. Real carriers in such a crystal may hop as small polarons, which are left out.", "The remaining notes are on the crystal's structure and ground state.", "In our tests on oxides, the gap in r²SCAN with a U missed measured ones by 0.5 eV on average, and was about as often too wide as too narrow.", "r²SCAN+U can choose the wrong magnetic order, or give one to a crystal that really has none."], "caution": "Some of these results are doubtful; see the notes after them.", "values": {"electron_mass_mₑ": "over 50", "electron_masses_by_direction_mₑ": {"at 10° from [1−11]": "over 50", "at 8° from [111]": "over 50", "at 30° from the normal to the bc plane": "over 50"}, "electron_density_of_states_mass_mₑ": 37, "effective_density_of_conduction_states_at_300_K_per_cm3": 5.6e+21, "distance_to_the_next_conduction_band_of_its_spin_eV": 0.0, "hole_mass_mₑ": 25, "hole_masses_by_direction_mₑ": {"at 4° from a": 11, "at 15° from the normal to the ac plane": 49, "at 15° from c": "over 50"}, "hole_density_of_states_mass_mₑ": 14, "effective_density_of_valence_states_at_300_K_per_cm3": 1.4e+21, "distance_to_the_next_valence_band_of_its_spin_eV": 0.08}, "structure": {"cell": {"a": 4.874, "b": 7.03, "c": 8.287, "alpha": 90.28, "beta": 90.19, "gamma": 109.5}, "sites": [["Li", "1a", 0, 0, 0], ["Li", "1a", 0.3671, 0.336, 0.5079], ["Fe", "1a", 0.9698, 0.9428, 0.6437], ["In", "1a", 0.4057, 0.4104, 0.1442], ["P", "1a", 0.3891, 0.7561, 0.4381], ["P", "1a", 0.5877, 0.1963, 0.8224], ["P", "1a", 0.7828, 0.1421, 0.3272], ["P", "1a", 0.9809, 0.5967, 0.9214], ["O", "1a", 0.0476, 0.7952, 0.8321], ["O", "1a", 0.1188, 0.8077, 0.4735], ["O", "1a", 0.249, 0.5402, 0.9515], ["O", "1a", 0.3177, 0.5505, 0.3569], ["O", "1a", 0.3803, 0.1525, 0.6789], ["O", "1a", 0.428, 0.1731, 0.9827], ["O", "1a", 0.5762, 0.9119, 0.305], ["O", "1a", 0.5774, 0.7685, 0.5866], ["O", "1a", 0.5896, 0.2726, 0.3314], ["O", "1a", 0.7709, 0.4318, 0.8004], ["O", "1a", 0.801, 0.0808, 0.8207], ["O", "1a", 0.8197, 0.6061, 0.0767], ["O", "1a", 0.9489, 0.1577, 0.4855], ["O", "1a", 0.9804, 0.1786, 0.1806]], "relaxed_in": "r²SCAN+U (U = 2.5 eV on Fe)", "starting_structure": "a calculated one from the Materials Project"}, "ground_state": {"method": "r²SCAN+U", "program": "dft", "energy_above_hull_meV_per_atom": 0, "magnetic_order": "antiferromagnetic"}, "notes_on_the_results": {"notes": ["Electrons: 930 mₑ at 10° from [1−11], 1300 at 8° from [111] and 2800 at 30° from the normal to the bc plane, with a harmonic mean of 1400. Their density-of-states mass, with all bands and valleys, is 36.7 mₑ. At the edge's own wavevector, the next band of its spin lies 0.02 eV higher. Among the states within 0.1 eV of the edge, that vertical distance falls to zero.", "Holes: 11.1 mₑ at 4° from a, 49.1 at 15° from the normal to the ac plane and 130 at 15° from c, with a harmonic mean of 25.4. Their density-of-states mass, with all bands and valleys, is 14.5 mₑ. At the edge's own wavevector, the next band of its spin lies 0.12 eV lower. Among the states within 0.1 eV of the edge, that vertical distance falls to about 0.08 eV.", "The magnetic cell is twice as large as the crystal's primitive cell. That folds the bands, so the next band can be the same one, brought from another wavevector."], "on_the_method": {"known_error": "We have no test on magnets or on bands as narrow as its electrons' and holes', whose masses depend strongly on the functional and the U, and whose real carriers often hop as small polarons."}}, "run_times": {"this_property": ["r²SCAN+U single point with band energies, 5 runs (44 atoms, 80 k-points, spin-polarised): from 99 s (bands at 2 k-points) to 8.7 min (bands at 320 k-points) on 16 vCPUs, summing to 23 min.", "BoltzTraP2, band interpolation and Boltzmann transport (44 atoms, 22 bands, 188 irreducible k-points): 8 s on 4 vCPUs (AMD EPYC).", "Together these used 6.0 vCPU-hours."]}}